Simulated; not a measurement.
{"formula": "TlErSe2", "space_group": "R-3m", "property": "lattice thermal conductivity", "of": {"temperature_K": 600}, "method": {"name": "the phonons' Boltzmann equation with three-phonon, four-phonon and isotope scattering, and wave-like tunnelling between branches, on forces from r²SCAN+rVV10", "program": "Our DFT code, phono3py 4.13 and FourPhonon 1.3, with our own scripts for the force constants", "known_error": "In our test of r²SCAN near 300 K on 7 crystals with such strongly damped phonons, it was typically a factor of 1.4 from the measured value, and mostly too low."}, "notes": ["The crystal is taken as perfectly ordered, and any mixing of its elements on one kind of site, as in a solid solution, would usually lower the conductivity, and greatly if their masses differ widely.", "The conductivity is a mean over directions, for the perfect lattice as it is at 0 K, whether or not that survives to this temperature.", "The force constants were fitted to the forces in 108 randomly displaced supercells, with Born charges found by perturbation theory in our DFT code with r²SCAN.", "The strongest bonds set the cubic forces' share, which says little of a loosely held atom.", "The carriers' medians are weighted by the heat that each mode carries, and that of the free path needn't be the product of the other two. These medians follow whichever modes still carry the heat, so more scattering can raise them.", "Branches are counted from the lowest at each wavevector.", "The phonons' mesh has 3,969 wavevectors, and a listed mode's share of the heat is that of all its equivalent wavevectors together. The modes nearest Γ also stand for the longer waves that the mesh misses, so their shares, and those of the lowest frequencies, depend on the mesh. The four-phonon rates are sampled at random, so the lifetime and share of a mode that is scattered mostly that way can be far off.", "Tunnelling between branches is in the conductivity, and is left out of the shares of the heat and of the medians.", "The 4f levels of Er, which scatter phonons and hold heat in a real crystal, are left out.", "Wavevectors q are in the reciprocal axes of the conventional cell.", "The vibrations are calculated without spin–orbit coupling, which can shift them with such heavy atoms.", "Our tests of these vibrations against measurement had no crystal with a partly filled 4f shell in the core.", "The remaining notes are on the crystal's structure and ground state.", "Er is calculated as trivalent, with its 4f electrons held in the core, so their moment and levels are left out. Its PAW file is pslibrary's, regenerated with an added f projector that was set by agreement with VASP.", "The gap in r²SCAN+rVV10 is typically 20 to 30% too narrow, by our tests.", "With spin–orbit coupling a gap in r²SCAN+rVV10 is usually too narrow, so it needn't be nearer the real one than the gap without.", "The ground state's values with spin–orbit coupling are our DFT code's without it, plus the changes that VASP finds in r²SCAN, since our DFT code can't add it with our PAW files that hold 4f electrons in the core."], "caution": "Some of these results are doubtful; see the notes after them.", "structure": {"cell": {"a": 4.091, "c": 23.101}, "sites": [["Tl", "3a", 0, 0, 0], ["Er", "3b", 0, 0, 0.5], ["Se", "6c", 0, 0, 0.2346]], "relaxed_in": "r²SCAN+rVV10", "starting_structure": "a calculated one from the Materials Project"}, "values": {"conductivity_W_per_m_K": 0.74, "conductivity_by_axis_W_per_m_K": {"a": 0.81, "b": 0.81, "c": 0.61}, "isotopically_pure_conductivity_W_per_m_K": 0.75, "conductivity_in_100_nm_grains_W_per_m_K": 0.64, "conductivity_by_axis_within_one_100_nm_grain_W_per_m_K": {"a": 0.72, "b": 0.72, "c": 0.48}, "frequency_below_which_heat_is_carried_in_100_nm_grains_cm-1": {"50%": 52, "90%": 147}, "percent_of_heat_by_the_lowest_three_branches_in_100_nm_grains": 47, "lattice_thermal_diffusivity_mm2_per_s": 0.5, "isochoric_heat_capacity_MJ_per_m3_K": 1.48, "heat_carriers": {"median_free_path_nm": 4.0, "median_speed_km_per_s": 1.6, "median_lifetime_ps": 2.8, "percent_of_heat_capacity_that_carries_half_the_heat": 2.1}, "frequency_below_which_heat_is_carried_cm-1": {"50%": 37, "90%": 143}, "percent_of_heat_by_frequency_cm-1": {"0 to 20": 30, "20 to 40": 21, "40 to 60": 12, "60 to 80": 10, "80 to 100": 10, "100 to 120": 2, "120 to 140": 4, "140 to 160": 8, "over 160": 3}, "percent_of_heat_by_branch": {"1": 21, "2": 16, "3": 17, "4": 8, "5": 13, "6": 10, "7 to 12": 15}, "modes_that_carry_the_most_heat": [{"branch": 3, "at": "q = (1/21, 0, 0)", "equivalent_wavevectors": 6, "frequency_cm-1": 15, "speed_km_per_s": 3.3, "lifetime_ps": 27, "percent_of_heat": 4.4}, {"branch": 1, "at": "q = (0, 1/21, 1/3)", "equivalent_wavevectors": 6, "frequency_cm-1": 12, "speed_km_per_s": 1.8, "lifetime_ps": 64, "percent_of_heat": 3.0}, {"branch": 3, "at": "q = (0, 0, 1/3)", "equivalent_wavevectors": 2, "frequency_cm-1": 16, "speed_km_per_s": 3.2, "lifetime_ps": 46, "percent_of_heat": 2.9}, {"branch": 2, "at": "q = (1/21, 0, 1/3)", "equivalent_wavevectors": 6, "frequency_cm-1": 12, "speed_km_per_s": 1.9, "lifetime_ps": 48, "percent_of_heat": 2.5}, {"branch": 2, "at": "q = (1/21, 1/21, 1/3)", "equivalent_wavevectors": 12, "frequency_cm-1": 17, "speed_km_per_s": 2.1, "lifetime_ps": 20, "percent_of_heat": 1.9}, {"branch": 2, "at": "q = (1/21, 0, 0)", "equivalent_wavevectors": 6, "frequency_cm-1": 9, "speed_km_per_s": 2.1, "lifetime_ps": 29, "percent_of_heat": 1.9}, {"branch": 3, "at": "q = (0, 1/21, 1/3)", "equivalent_wavevectors": 6, "frequency_cm-1": 20, "speed_km_per_s": 3.0, "lifetime_ps": 14, "percent_of_heat": 1.8}, {"branch": 1, "at": "q = (1/21, 1/21, 1/3)", "equivalent_wavevectors": 12, "frequency_cm-1": 16, "speed_km_per_s": 1.9, "lifetime_ps": 22, "percent_of_heat": 1.8}], "heat_capacity_weighted_anharmonic_linewidth_percent_of_frequency": 6.8, "that_linewidth_without_four_phonon_scattering_percent": 3.3, "cubic_forces_at_classical_thermal_displacements_percent_of_harmonic": 29, "four_phonon_percent_of_heat_carrying_phonons_scattering": 31, "tunnelling_percent_of_conductivity": 14}, "ground_state": {"method": "r²SCAN+rVV10", "program": "our DFT code", "energy_above_hull_meV_per_atom": 0, "magnetic_order_without_4f_moments": "none"}, "notes_on_the_results": {"notes": ["The conductivity would be 55% higher without four-phonon scattering, and unchanged in the relaxation-time approximation.", "Our own correction for the longest sound waves, which phono3py's mesh samples poorly, gives 8% of the conductivity.", "The grains' walls are taken to scatter every phonon. The conductivity in grains includes 0.10 W/(m K) of tunnelling, which was calculated again with the walls' scattering added to the modes' widths. The values by axis within one grain include tunnelling.", "Tunnelling isn't calculated again for the mean values without four-phonon scattering and with one isotope of each element, but is held at 0.10 W/(m K).", "By the fitted force constants, the lowest optical mode at Γ is 43 cm⁻¹, moving the atoms mostly perpendicular to c, with 61% of its kinetic energy on Tl, 25% on Er and 14% on Se; and the lowest mode of the waves that double the cell, at q = (0, 0, 3/2), is 33 cm⁻¹, moving the atoms mostly perpendicular to c, with 99% of its kinetic energy on Tl. Under 40 cm⁻¹ the fit can be off by tens of cm⁻¹, and can hide a weak instability. A mode can be low because its atoms are heavy, so these shares needn't show which atom is held most loosely.", "At 600 K its phonons are strongly damped. Heat then also shifts their frequencies, which is left out, and can change the value by a third or more.", "A separate calculation of its harmonic spectrum, by frozen waves, found no imaginary mode at its own wavevectors.", "The remaining notes are on the crystal's structure and ground state.", "The ground state's band edges weren't searched for again with spin–orbit coupling, so its gap with that may be too wide."]}, "run_times": {"this_property": ["Drawing of randomly displaced supercells: 1 s on 4 vCPUs (Intel Xeon).", "Our DFT code, r²SCAN+rVV10 single point, 46 runs: from 8 s (32 atoms, 2×2×2 k-mesh) to 30 s (32 atoms, 24 k-points) on 16 vCPUs (AMD EPYC), summing to 11 min.", "Our DFT code, r²SCAN+rVV10 single point, 66 runs: from 8 s (16 atoms, 2×2×2 k-mesh) to 23 s (28 atoms, 2×2×2 k-mesh) on 4 vCPUs (AMD EPYC), summing to 16 min.", "Our DFT code, r²SCAN DFPT permittivity and Born charges with their ground state (4 atoms, 196 k-points, 256-point k-mesh for the field's response in a reduced basis, 2,376-point k-mesh for the sum of the electric susceptibility): 2.6 min on 4 vCPUs (AMD EPYC).", "phono3py and FourPhonon, phonon Boltzmann transport with three-phonon scattering and randomly sampled four-phonon processes, after a fit of force constants to given forces (4 atoms, 3,969 three-phonon q-points): 2.7 min on 16 vCPUs (AMD EPYC).", "Together these used 4.9 vCPU-hours."]}}